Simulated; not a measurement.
{"formula": "Li8USe6", "space_group": "R-3", "property": "magnetic ground state among collinear orders", "method": {"name": "r²SCAN", "program": "dft", "known_error": "On compounds of Ce, Yb and the actinides in our tests, it told rightly whether a magnet has a net moment or is an antiferromagnet in 29 of 41, and gave moments to 30 of 43 that have no magnetic order. Its competing phases and elements may have used any of our builds. Put on one zero, their energies agreed within 0.13 meV per atom in nine of ten, but about one magnetic run in fifty ended in another state."}, "notes": ["The moments are spins alone, and a site's is that within a sphere whose radius is about 0.4 of its atom's shortest bond.", "The values with spin–orbit coupling rest on a further run, with no atom moved and the spins started along c. All the others leave it out. A small change in an actinide's spin doesn't show that the coupling matters little.", "A partly filled 5f shell has several states in r²SCAN, and a calculation can end in one that is up to 0.1 eV per atom above the lowest, with another gap and another ranking of the magnetic orders.", "The moments on uranium are the spins alone, without the orbital moment, which opposes the spin and is usually as large or larger. The real moments on uranium, and their order, may be quite different, or they may vanish.", "r²SCAN puts the filled 5f levels of uranium too high and the empty ones too low, so the real gap may be much wider than r²SCAN's.", "With spin–orbit coupling a gap in r²SCAN is usually too narrow, so it needn't be nearer the real one than the gap without."], "caution": "Some of these results are doubtful; see the notes after them.", "structure": {"cell": {"a": 7.186, "c": 20.177}, "sites": [["Li", "6c", 0, 0, 0.3364], ["Li", "18f", 0.0071, 0.3486, 0.8769], ["U", "3a", 0, 0, 0], ["Se", "18f", 0.0047, 0.3271, 0.0809]], "relaxed_in": "r²SCAN", "starting_structure": "a calculated one from the Alexandria database"}, "values": {"magnetic_order": "antiferromagnetic", "kind_of_order_is_decided_in_this_method": false, "net_moment_μB_per_formula_unit": 0.0, "site_moments_μB": {"U": [2.0, -2.0]}, "with_spin_orbit": {"sizes_of_spin_moments_μB": {"U": 1.87}}, "without_it_on_the_same_k_points": {"sizes_of_spin_moments_μB": {"U": 2.0}}, "list_of_orders": [{"order": "the ground state's order (spins opposed in 2/3 of the U–U pairs at 7.19 Å and 2/3 at 7.90 Å)", "energy_meV_per_magnetic_atom": -11.3}, {"order": "spins opposed in 2/3 of the U–U pairs at 7.19 Å and 1/3 at 7.90 Å", "energy_meV_per_magnetic_atom": -11.0}, {"order": "parallel spins", "energy_meV_per_magnetic_atom": 0}, {"order": "spins opposed in none of the U–U pairs at 7.19 Å and all at 7.90 Å", "energy_meV_per_magnetic_atom": 231}]}, "ground_state": {"method": "r²SCAN", "program": "dft", "energy_above_hull_meV_per_atom": 9}, "notes_on_the_results": {"notes": ["By their coarse meshes of k-points, the list's energies can be several meV off.", "The magnetic order is undecided, since the states that were compared may fill their orbitals differently. The values are for the one that ends lowest. Spins are opposed in 2/3 of the U–U pairs at 7.19 Å and in 2/3 at 7.90 Å. The spins form alternating (012) layers, 5.3 Å apart. With its spins parallel, the net moment is 2.00 μB per formula unit, which counts the spin outside the spheres too.", "This is the lowest state found from seven collinear starts. The list's distances and energies, per U, are from rougher runs with fewer k-points, on the structure relaxed from parallel spins. With the two compared states relaxed and with the full k-points, this state lies 230 meV per U below parallel spins. The list leaves out the state without moments, which lies at +1138. In the list, the state at +231 is a metal.", "The starting structure's symmetry leaves electrons in a partly filled degenerate level, which this order's lower symmetry splits. Parallel spins weren't found with it split alike, so the difference between the two isn't a coupling of spins alone.", "Spin–orbit coupling, which the search of orders leaves out, splits an f shell's levels by itself, so the real crystal may gain nothing by distorting.", "In its magnetic order, a distortion strains the crystal by up to 0.2%, which is averaged out in the structure that is given.", "The spins lie far apart for so large a coupling. So the final difference probably comes from a distortion or a state that only one of the orders reached.", "The ground state's band edges weren't searched for again with spin–orbit coupling, so its gap with that may be too wide."]}}